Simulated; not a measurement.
{"formula": "CaMg2MnH8", "space_group": "P-3m1", "property": "band gap", "method": {"name": "HSE06, without phonons or spin–orbit coupling", "program": "dft", "known_error": "In our tests on 44 magnetic insulators of 3d metals, HSE06 missed the measured gap, mostly an edge of absorption, by 0.7 eV on average, and was usually too wide."}, "notes": ["Whether the gap is direct is judged in the zone of the magnetic cell, which is twice as large as the crystal's primitive cell and folds its bands.", "HSE06 can hold up moments and open a false gap in a compound that is really a metal, as many with one d electron or a mixed valence are.", "The remaining notes are on the crystal's structure and ground state.", "r²SCAN can choose the wrong magnetic order, or give one to a crystal that really has none."], "caution": "The crystal's structure or ground state is in some doubt; see the notes after the results.", "values": {"band_gap_eV": 2.29, "gap_type": "indirect", "least_direct_gap_eV": 2.79, "sizes_of_the_largest_moments_within_atomic_spheres_μB": {"Mn": 0.75}}, "structure": {"cell": {"a": 4.523, "c": 6.156}, "sites": [["Ca", "1a", 0, 0, 0], ["Mg", "2d", "1/3", "2/3", 0.3685], ["Mn", "1b", 0, 0, 0.5], ["H", "2d", "1/3", "2/3", 0.063], ["H", "6i", 0.168, 0.832, 0.6496]], "relaxed_in": "r²SCAN", "starting_structure": "a calculated one, made by putting other elements into a structure from the Materials Project or the Crystallography Open Database and relaxing it with the learned potential PET-OMat"}, "ground_state": {"method": "r²SCAN", "program": "dft", "energy_above_hull_meV_per_atom": 26, "band_gap_eV": 0.56, "magnetic_order": "antiferromagnetic", "kind_of_order_is_decided_in_this_method": false}, "notes_on_the_results": {"notes": ["The remaining notes are on the crystal's structure and ground state.", "The magnetic order is undecided, since the lowest states are too close to rank with confidence.", "The gap depends on the order: in r²SCAN and on the same k-points, another state, with a net moment of 1.0 μB per formula unit, has a gap that is 0.23 eV narrower."]}, "run_times": {"this_property": ["HSE06 single point with band energies (24 atoms, 50 k-points, bands at 5 k-points, spin-polarised): 20 s on 16 vCPUs (AMD EPYC)."]}}